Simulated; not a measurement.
{"formula": "Hf2MoIr", "space_group": "Fm-3m", "property": "Mössbauer parameters", "of": {"nucleus": "193Ir"}, "method": {"name": "r²SCAN", "program": "dft", "known_error": "In our tests its isomer shifts missed 7 measured ones by 0.12 mm/s on average, of a range of 2.5, but none was in an alloy."}, "notes": ["The parameters are for atoms at rest. They are calculated with harder PAW data than usual. Velocities are for the γ ray of 73 keV.", "The hyperfine field rests on the calculated magnetic order, leaves out its orbital and dipolar parts, which can be as large, and isn't given as a value. It has hardly been tested at this nucleus, and may be several times off.", "The isomer shift is against Ir metal, from the density at the nucleus by a straight line that is fitted to the measured shifts of 7 sites. So few sites make the known error itself unsure, and five of them are complex ions, which we calculated in salts of our own choice.", "The values leave out spin–orbit coupling."], "caution": "The crystal's structure or ground state is in some doubt; see the notes after the results.", "values": {"sites": {"Ir": {"isomer_shift_mm_per_s": 1.23, "quadrupole_splitting_mm_per_s": 0, "contact_hyperfine_field_T": null}}}, "structure": {"cell": {"a": 6.537}, "sites": [["Hf", "8c", 0.25, 0.25, 0.25], ["Mo", "4a", 0, 0, 0], ["Ir", "4b", 0.5, 0.5, 0.5]], "relaxed_in": "r²SCAN", "starting_structure": "a calculated one from the Materials Project"}, "ground_state": {"method": "r²SCAN", "program": "dft", "energy_above_hull_meV_per_atom": 12, "magnetic_order": "ferromagnetic", "kind_of_order_is_decided_in_this_method": false}, "notes_on_the_results": {"notes": ["At Ir the calculation gives a contact hyperfine field of −0.3 T, counted as positive along the crystal's net spin moment.", "By Löwdin's projections, Ir's d orbitals hold 7.88 electrons. These counts move charge from anions to cations, so they compare only between sites with like neighbours, and to about 0.03 electron.", "The remaining notes are on the crystal's structure and ground state.", "The magnetic order is undecided, since the lowest states are too close to rank with confidence. DFT often gives a metal weak moments that the real one lacks, so this one's may not be real."]}, "run_times": {"this_property": ["r²SCAN single point with electric field gradients (4 atoms, 24×24×24 k-mesh, spin-polarised, 800 eV cutoff): 1.8 min on 16 vCPUs (AMD EPYC).", "r²SCAN single point with electric field gradients (4 atoms, 18×18×18 k-mesh, spin-polarised, 800 eV cutoff): 2.4 min on 4 vCPUs (AMD EPYC).", "r²SCAN single point (4 atoms, 15×15×15 k-mesh, spin-polarised): 47 s on 4 vCPUs (AMD EPYC).", "Together these used 41 vCPU-minutes."]}}